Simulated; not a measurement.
{"formula": "La2MnVS6", "space_group": "P2_1/c", "property": "dielectric response", "method": {"name": "PBEsol+U (U = 3.9 eV on Mn and 2.4 eV on V) perturbation theory, at 0 K", "program": "dft", "known_error": "In our tests of PBEsol on magnetic insulators, nearly all with a U, the electronic permittivity was typically 17% above the measured one (17 crystals, whose mean errors ran from 5 to 40%), and the static one typically 15% off, mostly too high, and at worst by about 43% (19, many measured at room temperature)."}, "notes": ["HSE06, or a U, can also open a gap in a crystal that is really a metal, and an insulator's response then doesn't apply to it.", "The remaining notes are on the crystal's structure and ground state.", "r²SCAN can give a metal moments that are too large, or that the real one lacks, and can choose the wrong order."], "caution": "Some of these results are doubtful; see the notes after them.", "structure": {"cell": {"a": 6.416, "b": 7.18, "c": 11.149, "beta": 124.96}, "sites": [["La", "4e", 0.2862, 0.0975, 0.7494], ["Mn", "2a", 0, 0, 0], ["V", "2d", 0.5, 0, 0.5], ["S", "4e", 0.1457, 0.0209, 0.249], ["S", "4e", 0.2393, 0.6837, 0.049], ["S", "4e", 0.3641, 0.191, 0.0467]], "relaxed_in": "r²SCAN", "starting_structure": "a calculated one from the Alexandria database"}, "values": {"static_permittivity": null, "electronic_permittivity": null, "ionic_permittivity": null, "refractive_index": null, "principal_refractive_indices": null, "birefringence": null, "reflectance_below_the_gap": null, "electronic_polarisability_Å3_per_formula_unit": null, "static_permittivity_tensor": null, "electronic_permittivity_tensor": null, "born_charges_e": null, "infrared_active_frequencies_cm-1": null, "permittivity_that_each_adds": null, "other_optical_frequencies_cm-1": null, "highest_polar_longitudinal_frequency_cm-1": null}, "ground_state": {"method": "r²SCAN", "program": "dft", "energy_above_hull_meV_per_atom": 22, "magnetic_order": "ferromagnetic"}, "notes_on_the_results": {"notes": ["No permittivity is given. In r²SCAN the gap is under 0.3 eV, so the crystal was relaxed again in PBEsol+U, with a U of 3.9 eV on Mn and 2.4 eV on V. These results are for that crystal, and the structure that is given is the one from which it began. The new cell is 2.6% smaller. In PBEsol+U the crystal has no gap, so it screens a steady field completely.", "The crystal has no gap in r²SCAN, and a separate run found one of 0.67 eV in HSE06.", "The remaining notes are on the crystal's structure and ground state.", "The ground state's bands, in r²SCAN, touch or overlap only slightly, and that functional can close a real gap."]}, "run_times": {"this_property": ["r²SCAN+U single point, 4 runs (20 atoms, spin-polarised): from 19 s (12 k-points, light settings) to 48 s (24 k-points) on 4 vCPUs (Intel Xeon), summing to 2.2 min.", "r²SCAN+U single point (20 atoms, 200 k-points, spin-polarised): 64 s on 16 vCPUs (Intel Xeon).", "r²SCAN+U search for the lowest filling of the orbitals, 2 runs (20 atoms, 8 k-points, spin-polarised, light settings): 43 s to 3.4 min each on 4 vCPUs (Intel Xeon).", "r²SCAN+U relaxation (20 atoms, 96 k-points, spin-polarised, 5 steps): 63 s on 16 vCPUs (Intel Xeon).", "PBEsol+U single point, 12 runs (20 atoms, spin-polarised): from 11 s (12 k-points, light settings) to 34 s (24 k-points) on 4 vCPUs (Intel Xeon), summing to 4.5 min.", "PBEsol+U single point (20 atoms, 240 k-points, spin-polarised): 70 s on 16 vCPUs (Intel Xeon).", "PBEsol+U search for the lowest filling of the orbitals, 2 runs (20 atoms, 8 k-points, spin-polarised, light settings): 18 s to 4.9 min each on 4 vCPUs (Intel Xeon).", "PBEsol+U relaxation (20 atoms, 96 k-points, spin-polarised, 6 steps): 46 s on 16 vCPUs (Intel Xeon).", "PBEsol+U single point with band energies, 4 runs (20 atoms, 240 k-points, spin-polarised): from 33 s (bands at 5 k-points) to 1.8 min (bands at 200 k-points) on 16 vCPUs (Intel Xeon), summing to 4.1 min.", "Together these used 3.2 vCPU-hours."]}}